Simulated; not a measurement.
{"material": "amorphous Y₂O₃", "defect": "Lu in place of Y", "method": "These results are calculated by density functional theory, in the hybrid HSE06 unless a key names another functional. The film is modelled by 6 periodic cells, with no surface, which were chosen from 12 for a low energy and a wide gap. First the learned potential PET-MAD-S 1.6 quenched them from the melt at about 600 K/ps, with springs to keep hot anions from pairing. r²SCAN then aged each by keeping whichever of over 100 local disturbances lowered it, and r²SCAN+rVV10 relaxed it to zero stress. Plain r²SCAN then relaxed its atoms once more. Each site is a random Y atom of a cell. The film only relaxes about the defect, and isn't melted or annealed with it, so an impurity that was there during growth may be bonded otherwise. Our plane-wave PAW DFT code relaxed each charge at fixed volume and spin, first in r²SCAN (500 eV) from distorted starts and from the neighbouring charges' structures, and then in HSE06 (450 eV) from the best of those, at the k-point (¼, ¼, ¼), with Γ too for the band edges. Spin–orbit coupling and zero-point motion are left out. Charged cells have Kumagai and Oba's correction, and vertical levels that of Gake et al., both in our own code, with the film's dielectric constants from perturbation theory in r²SCAN, at Γ in one to three of its cells.", "known_error": "In our tests, mostly on vacancies, H and main-group guests in oxides and nitrides, a site's thermodynamic level in HSE06 moved by 0.05 eV in VASP at the same structures (root mean square), by 0.2 in a cell four times as large, and by 0.2 with 60% more starts, which moved a mean of six sites by 0.1. Most hardly moved, and a few by 1 eV or more. Those starts moved HSE06's vertical levels by 0.4 eV, and formation energies in both HSE06 and r²SCAN by 0.2, apart from two sites in Si₃N₄. Where we compared them, HSE06's gaps of such cells lay from about 1.5 eV under measured ones (SiO₂ and AlN) to about 1 over (Nb₂O₅), so whether a level near an edge is in a real film's gap isn't settled.", "check_against_measurements": "In HSE06, eleven vertical levels in amorphous oxides were 0.9 eV from measured absorption, photoemission and detrapping energies (root mean square), which misses our bar of 0.6, though an absorption also has the attraction that these leave out. The error in a change was 1.2 eV, against 2.1 for predicting none. HSE06's thermodynamic levels in two silicate glasses failed against redox potentials in melts: under 80% of pairs were in order, and changes were worse than predicting none. A melt compensates each charge and these cells don't, and the errors follow the defect's charge, by about 1 eV for each unit.", "definitions": "A level is the Fermi level at which two relaxed charges are equal in energy, whatever barrier lies between them. A vertical level keeps the atoms of its first charge, and has no attraction between electron and hole. Each method's edges are its own highest filled and lowest empty levels of the same cell with nothing added. They can be tail states, and they and the film's own traps can lie on the miscoordinated atoms that a fast quench leaves. U is the level at which a charge gains an electron less that at which it loses one. It is given only at sites where every carrier is on or beside the defect, and the spin on the Lu changes in both steps with no bond between anions made or broken, so its mean needn't be the difference of the mean levels. A carrier counts as spread if under about half of it lies in a sphere of 15 atoms' volume. So small a cell can't hold a shallow, hydrogen-like state. A state with no unpaired electron is spin-restricted. Each method has its own state of each charge, which is the lowest that it found, except that one with a spread carrier has to be 0.7 eV lower to count, and one with a carrier trapped elsewhere 0.5 eV. Charges that weren't tried can be lower, as the film itself can trap further carriers. A bond is any contact within 0.45 Å of the covalent radii's sum that no third atom bridges at over 80°. Formation energies have the Fermi level at the method's own valence edge, and exchange atoms with hcp Lu and hcp Y. They leave out what the glass itself gained, where undoing the defect shows a gain. If the Lu held all the change, its formal valence would be the charge plus 3. An atom's spin or share is that in its Voronoi cell.", "charges_tried": ["+1", "0", "−1"], "site": "4 of 6", "place_angstrom": [6.92, 7.51, 7.88], "bonds_of_the_Y_that_was_there_in_r2scan": "O at 2.20, O at 2.22, O at 2.23, O at 2.26, O at 2.34, O at 2.37 Å", "the_host_cells_atoms_by_number_of_bonds_in_r2scan": {"O": {"3": 7, "4": 48, "5": 8}, "Y": {"5": 6, "6": 29, "7": 7}}, "structure_before_relaxing_made_from_the_r2scan_host": {"lattice_angstrom": [[11.594, -0.158, -0.03], [-0.158, 11.712, -0.091], [-0.03, -0.091, 11.628]], "positions_angstrom": {"O1": [4.39, 6.68, 3.9], "O2": [10.88, 5.79, 2.07], "O3": [1.93, 5.05, 7.48], "O4": [9.68, 0.1, 11.37], "O5": [0.72, 8.98, 9.62], "O6": [5.37, 1.79, 9.56], "O7": [0.29, 10.9, 3.52], "O8": [0.18, 8.76, 1.19], "O9": [7.73, 2.77, 11.01], "O10": [10.01, 2.57, 5.03], "O11": [1.14, 5.57, 4.32], "O12": [6.66, 1.87, 1.87], "O13": [0.48, 2.6, 2.66], "O14": [7.68, 0.02, 6.76], "O15": [8.54, 6.79, 9.41], "O16": [3.58, 3.66, 2.06], "O17": [2.38, 5.71, 10.26], "O18": [1.54, 11.53, 9.18], "O19": [6.56, 8.72, 9.88], "O20": [8.72, 8.84, 0.97], "O21": [1.76, 1.7, 5.58], "O22": [1.97, 10.77, 6.44], "O23": [4.76, 10.24, 6.23], "O24": [10.82, 11.15, 5.95], "O25": [6.28, 10.77, 0.53], "O26": [9.21, 3.2, 2.23], "O27": [9.63, 9.56, 9.36], "O28": [0.84, 0.33, 0.73], "O29": [6.23, 0.5, 4.26], "O30": [7.48, 0.05, 9.66], "O31": [5.68, 4.64, 11.5], "O32": [7.42, 6.74, 3.65], "O33": [5.56, 7.8, 0.81], "O34": [5.82, 6.02, 9.13], "O35": [4.19, 10.88, 9.27], "O36": [10.77, 8.25, 3.87], "O37": [3.43, 8.11, 9.63], "O38": [5.31, 9.52, 3.33], "O39": [3.22, 0.29, 3.03], "O40": [2.27, 8.83, 3.68], "O41": [8.28, 9.53, 3.79], "O42": [7.39, 3.72, 4.83], "O43": [11.19, 6.35, 10.61], "O44": [7.76, 6.03, 6.47], "O45": [10.81, 8.04, 6.69], "O46": [4.17, 4.03, 8.59], "O47": [10.67, 3.0, 10.52], "O48": [2.32, 2.97, 11.19], "O49": [10.62, 0.36, 8.65], "O50": [9.75, 0.49, 2.88], "O51": [7.94, 8.93, 6.53], "O52": [10.19, 5.5, 5.2], "O53": [8.29, 3.45, 8.44], "O54": [8.42, 5.64, 0.22], "O55": [2.51, 6.45, 1.53], "O56": [10.79, 5.18, 8.13], "O57": [5.07, 7.06, 6.66], "O58": [4.27, 4.22, 5.29], "O59": [1.73, 2.42, 8.47], "O60": [4.15, 0.89, 0.37], "O61": [2.11, 7.94, 6.68], "O62": [3.02, 9.3, 0.65], "O63": [4.23, 1.31, 7.05], "Y64": [3.68, 6.21, 8.37], "Y65": [5.33, 0.02, 2.38], "Y66": [9.11, 1.6, 9.6], "Y67": [3.55, 0.23, 5.35], "Y68": [3.92, 8.02, 2.21], "Y69": [0.77, 7.26, 2.89], "Y70": [1.0, 4.16, 9.49], "Y71": [9.22, 10.59, 7.34], "Y72": [4.72, 9.48, 10.86], "Y73": [3.13, 3.23, 6.86], "Y74": [3.54, 4.79, 0.21], "Y75": [6.14, 3.82, 9.36], "Y76": [3.85, 8.34, 5.41], "Y77": [7.03, 8.42, 2.4], "Y78": [6.1, 5.54, 5.08], "Y79": [0.47, 6.19, 6.41], "Y80": [2.49, 9.68, 8.36], "Y81": [11.37, 10.82, 10.29], "Y82": [10.52, 1.73, 1.11], "Y83": [9.99, 10.01, 2.58], "Y84": [6.73, 6.69, 10.93], "Y85": [9.45, 4.77, 9.9], "Y86": [1.67, 7.62, 11.09], "Y87": [0.85, 0.73, 7.45], "Y88": [3.23, 1.34, 9.87], "Y89": [10.04, 7.06, 0.66], "Y90": [11.47, 1.03, 4.34], "Y91": [8.06, 10.09, 10.83], "Y92": [10.78, 4.19, 3.5], "Y93": [8.01, 1.88, 3.8], "Y94": [0.48, 9.55, 5.36], "Y95": [1.67, 10.49, 1.93], "Y96": [2.44, 1.93, 1.51], "Y97": [6.29, 1.05, 11.37], "Y98": [8.94, 4.13, 6.38], "Y99": [6.71, 10.37, 5.14], "Y100": [7.39, 3.91, 1.21], "Y101": [3.11, 4.91, 3.69], "Y102": [10.52, 7.62, 8.84], "Y103": [9.03, 7.47, 5.1], "Y104": [5.82, 0.15, 8.03], "Lu105": [6.92, 7.51, 7.88]}}, "gap_in_hse06_ev": 5.15, "gap_in_r2scan_ev": 4.18, "levels": [{"charges": "+1/0", "above_valence_edge_in_hse06_ev": 0.88, "below_conduction_edge_in_hse06_ev": 4.27, "above_valence_edge_in_r2scan_ev": 0.25, "notes_on_hse06": ["Here a carrier lies mainly on the film's atoms beyond the defect's first neighbours at charge +1, in a trap that the film has anyway or that the defect made."]}, {"charges": "0/−1", "above_valence_edge_in_hse06_ev": 4.85, "below_conduction_edge_in_hse06_ev": 0.3, "above_valence_edge_in_r2scan_ev": 4.04, "notes_on_hse06": ["Here a carrier lies mainly on the film's atoms beyond the defect's first neighbours at charge −1, in a trap that the film has anyway or that the defect made."]}], "states_in_hse06": [{"charge": "+1", "unpaired_electrons": 1, "carriers": "some trapped elsewhere in the film", "lowest_of_the_charges_tried_at_fermi_levels": "below 0.88 eV", "formation_energy_in_r2scan_ev": -0.24, "correction_included_in_hse06_ev": 0.14, "bonds_of_the_added_Lu": "O at 2.15, O at 2.17, O at 2.20, O at 2.26, O at 2.27, O at 2.38 Å", "atoms_with_most_spin": [{"atom": "O46", "spin": 0.65, "from_the_added_atom_angstrom": 4.1, "bonds": "Y at 2.17, Y at 2.27, Y at 2.31 Å"}, {"atom": "O34", "spin": 0.29, "from_the_added_atom_angstrom": 2.3, "bonds": "Y at 2.19, Lu at 2.27, Y at 2.29, Y at 2.35 Å"}], "other_minima": [{"uncorrected_energy_over_this_in_hse06_ev": 0.43, "unpaired_electrons": 1}, {"uncorrected_energy_over_this_in_hse06_ev": 0.57, "unpaired_electrons": 1, "carriers": "on or beside the defect"}], "unpaired_electrons_tried_in_either_method": [1], "starts": {"HSE06": 3, "r²SCAN": 8}, "largest_force_ev_per_angstrom": 0.026, "relaxed_positions_of_atoms_that_moved_over_0.15_angstrom": {"O29": [6.4, 0.44, 4.17], "O46": [4.45, 4.27, 8.36], "O59": [1.92, 2.39, 8.5], "O61": [2.26, 7.84, 6.82], "O63": [4.37, 1.35, 6.86], "Y64": [3.57, 6.36, 8.27], "Y75": [6.28, 3.75, 9.4], "Y88": [3.17, 1.22, 10.02]}}, {"charge": "0", "unpaired_electrons": 0, "lowest_of_the_charges_tried_at_fermi_levels": "above 0.88 eV and below 4.85 eV", "formation_energy_in_r2scan_ev": 0.01, "bonds_of_the_added_Lu": "O at 2.16, O at 2.19, O at 2.19, O at 2.23, O at 2.28, O at 2.38 Å", "unpaired_electrons_tried_in_either_method": [0], "starts": {"HSE06": 1, "r²SCAN": 9}, "largest_force_ev_per_angstrom": 0.028, "relaxed_positions_of_atoms_that_moved_over_0.15_angstrom": {"O29": [6.4, 0.45, 4.16], "O46": [4.26, 4.09, 8.43], "O63": [4.31, 1.31, 6.9]}}, {"charge": "−1", "unpaired_electrons": 1, "carriers": "some trapped elsewhere in the film", "lowest_of_the_charges_tried_at_fermi_levels": "above 4.85 eV", "formation_energy_in_r2scan_ev": 4.05, "correction_included_in_hse06_ev": 0.05, "bonds_of_the_added_Lu": "O at 2.16, O at 2.19, O at 2.19, O at 2.20, O at 2.31, O at 2.38 Å", "atoms_with_most_spin": [{"atom": "Y100", "spin": 0.23, "from_the_added_atom_angstrom": 6.2, "bonds": "O at 2.20, O at 2.23, O at 2.25, O at 2.27, O at 2.31 Å"}, {"atom": "Y78", "spin": 0.13, "from_the_added_atom_angstrom": 3.6, "bonds": "O at 2.23, O at 2.26, O at 2.26, O at 2.27, O at 2.40, O at 2.64 Å"}], "unpaired_electrons_tried_in_either_method": [1], "starts": {"HSE06": 2, "r²SCAN": 9}, "largest_force_ev_per_angstrom": 0.011, "relaxed_positions_of_atoms_that_moved_over_0.15_angstrom": {"O1": [4.35, 6.8, 4.0], "O16": [3.35, 3.61, 2.07]}}]}